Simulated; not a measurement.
{"formula": "BaEu2PdO5", "space_group": "P4/mbm", "property": "magnetic ordering temperature, exchange couplings and magnons", "method": {"name": "r²SCAN+U (U = 5.4 eV on Eu) linear response, with a classical Monte Carlo", "program": "The DFT code and UppASD 6.0.2", "known_error": "Our tests had too few crystals with such spins to give its error."}, "notes": ["These values belong to the calculated collinear order, which may well not be the real one, and another order would have others.", "The spins are turned slightly, with all the electrons free to relax, and the energy is mapped on E = −Σ J e·e over pairs of unit vectors, so a positive J favours parallel spins.", "The response is on a k-mesh of 54 points, with 372 empty bands and a smearing of 0.05 eV.", "The Curie–Weiss temperature is much rougher than an ordering temperature, and can have the wrong sign where couplings compete.", "With the same couplings, quantum spins S would have mean-field and Curie–Weiss temperatures (S + 1)/S times as large as these classical ones.", "The model leaves out the spins' dipolar energy, which matters where they order at a few kelvin.", "With a U the couplings and magnons may still be too strong. Classical spins order too low, which can hide that in the temperature.", "The remaining notes are on the crystal's structure and ground state.", "r²SCAN puts Eu's filled 4f levels too high, which narrows the gap of a compound of divalent Eu or closes it, and its volume can be 5% too small. It also binds trivalent Eu too weakly, by about 0.6 eV for each Eu atom beyond its usual error, in our test against measurement.", "Beside the open 4f shell of trivalent Ce, Eu or Yb, the gap in r²SCAN usually opens at the 4f levels, and was 4 to 8 times too narrow in our tests on five oxides.", "r²SCAN can choose the wrong magnetic order, or give one to a crystal that really has none."], "caution": "Some of these results are doubtful; see the notes after them.", "structure": {"cell": {"a": 6.651, "c": 5.909}, "sites": [["Ba", "2a", 0, 0, 0], ["Eu", "4h", 0.1752, 0.6752, 0.5], ["Pd", "2d", 0, 0.5, 0], ["O", "2b", 0, 0, 0.5], ["O", "8k", 0.358, 0.858, 0.25]], "relaxed_in": "r²SCAN", "starting_structure": "a measured one from the Crystallography Open Database"}, "values": {"curie_temperature_K": null}, "ground_state": {"method": "r²SCAN", "program": "dft", "energy_above_hull_meV_per_atom": 0, "magnetic_order": "ferromagnetic", "kind_of_order_is_decided_in_this_method": false}, "notes_on_the_results": {"notes": ["None of the figures below is given as a value, since its Eu has the moment of the trivalent ion, whose real orbital moment cancels its spin, so that the real crystal may lack the model's spins on Eu.", "In this calculation it is an insulator. Its spins are Eu 6.00 μB, with what they induce around them.", "The chief couplings in meV, each with the first atom's number of such neighbours: Eu–Eu +1.02 (1 at 3.30 Å), +0.31 (2 at 3.47 Å), +0.10 (2 at 3.47 Å), −0.57 (1 at 4.91 Å), −0.40 (1 at 4.91 Å), −0.02 (2 at 5.91 Å), +0.01 (4 at 6.65 Å).", "All of one atom's couplings add up to: Eu +1.00 meV. The model fades them out between 7 and 14 Å, and each sum is of the faded ones, though the chief couplings are given whole. Pairs that the crystal's symmetry relates have different couplings in this order, which no Heisenberg model on a rigid lattice would give. One cause may be that the order strains the cell, so that the pairs' lengths differ from those listed by up to 0.05 Å. The couplings are therefore averaged, and then add up to: Eu +1.00 meV.", "Cooled in UppASD, the model ends in another collinear order, 0.49 meV per spin below this order. That gain is 49.6% of the cooled state's energy. In that state the Eu–Eu pairs at 3.47 Å that are parallel in this order have a mean cosine of 0.00, and the Eu–Eu pairs at 4.91 Å that are parallel in this order have a mean cosine of −1.00. That is for the averaged couplings. With those that were calculated, a small turn lowers this order's energy markedly, so a canted state or another order may lie lower.", "In a classical Monte Carlo (UppASD) the cooled state orders at 3.0 K, against 7.7 K in mean field. That state isn't the collinear order that was calculated. Couplings from small turns may not hold so far from the calculated order, so they suggest only that turning some spins would lower it. In one direction its order has next to no stiffness, since its layers or chains are hardly coupled or since couplings cancel, and a lone layer or chain of such spins never quite orders. So the Monte Carlo's figure is only an estimate: the temperature at which the order spreads across the finite sample that was simulated, or across one of its layers. Whether and where the real crystal orders would depend on its anisotropy and on quantum fluctuations, which are left out. The Curie–Weiss temperature is +3.9 K.", "In our tests this response put near neighbours' couplings up to about 4 meV too far in favour of the order that it started from. With couplings as weak as these, that can decide whether the order is stable, and raise its temperature and its magnons' energies and speeds.", "The remaining notes are on the crystal's structure and ground state.", "Its Eu has a moment of about 6 μB, which marks it as trivalent, or nearly so. The real trivalent ion has no moment in its ground state, since its orbital moment, which is left out here, cancels its spin. r²SCAN also puts its one empty majority-spin 4f level at or just above the Fermi level, which closes any real gap or makes it far too narrow.", "The magnetic order is undecided, since an order that lay near or below parallel spins in rougher runs has no final run on this structure.", "A distortion to a lower symmetry shifts atoms by up to 0.03 Å, which is averaged out in the structure that is given."]}, "run_times": {"this_property": ["r²SCAN+U single point (36 atoms, 36 k-points, spin-polarised, light settings): 18 s on 16 vCPUs (AMD EPYC).", "r²SCAN+U single point with exchange couplings (36 atoms, 54 k-points, spin-polarised): 33 min on 16 vCPUs (AMD EPYC).", "UppASD, classical Heisenberg Monte Carlo temperature scan with the model's ground state (8 spins and 708 couplings per cell, supercells of some thousands of spins): 45 s on 16 vCPUs (Intel Xeon).", "Together these used 9.2 vCPU-hours."]}}